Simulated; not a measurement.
{"formula": "Mg3ZnGa2", "space_group": "Ibam", "property": "Bader charges", "method": {"name": "r²SCAN, with Bader's analysis of the density", "program": "our DFT code", "known_error": "In our tests on over 100 crystals, our DFT code's and VASP's mean charges of an element differed by 0.01 e in the median, and by about 0.3 e at most, in perchlorates, where our DFT code's match a calculation with all the electrons."}, "notes": ["A Bader charge is not an oxidation state: in a salt it's usually smaller, and in an alloy it also counts how the atoms share the space.", "Our own script averages the atoms' charges, and gives any maximum of the density on a bond between two like atoms of a non-metal or metalloid to those atoms.", "Electrons between the atoms, as in an electride, count as an atom's unless the density has a maximum there."], "structure": {"cell": {"a": 5.66, "b": 14.115, "c": 5.743}, "sites": [["Mg", "4a", 0, 0, 0.25], ["Mg", "8j", 0.2455, 0.1771, 0], ["Zn", "4b", 0.5, 0, 0.25], ["Ga", "8j", 0.2366, 0.3716, 0]], "relaxed_in": "r²SCAN", "starting_structure": "a calculated one from the Alexandria database"}, "values": {"mean_charges_e": {"Mg": 1.5, "Zn": -0.41, "Ga": -2.04}, "mean_basin_volumes_Å3": {"Mg": 7.4, "Zn": 19.6, "Ga": 36.5}}, "ground_state": {"method": "r²SCAN", "program": "our DFT code", "energy_above_hull_meV_per_atom": 65, "magnetic_order": "none"}, "run_times": {"this_property": ["Our DFT code, r²SCAN single point with Bader charges (12 atoms, 432 k-points): 10 s on 16 vCPUs (AMD EPYC)."]}}